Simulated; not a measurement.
{"formula": "CeGd4N5", "space_group": "I4/m", "property": "band gap", "method": {"name": "HSE06, without phonons or spin–orbit coupling", "program": "dft", "known_error": "In our tests HSE06 left no gap in two magnets that are measured to have one of about 1 eV or more."}, "notes": ["The calculation keeps the crystal's symmetry, so it could miss a gap that needs orbitals or charges to order, or atoms to pair.", "The remaining notes are on the crystal's structure and ground state.", "r²SCAN leaves the 4f electron of trivalent Ce at the Fermi level, which can make an insulator a metal. A partly filled 4f shell has several states in r²SCAN, and a calculation can end in one that is up to 0.1 eV per atom above the lowest.", "r²SCAN can give a metal moments that are too large, or that the real one lacks, and can choose the wrong order."], "caution": "Some of these results are doubtful; see the notes after them.", "values": {"band_gap_eV": 0.0}, "structure": {"cell": {"a": 7.888, "c": 4.987}, "sites": [["Ce", "2a", 0, 0, 0], ["Gd", "8h", 0.1986, 0.3998, 0], ["N", "2b", 0, 0, 0.5], ["N", "8h", 0.0975, 0.7028, 0]], "relaxed_in": "r²SCAN", "starting_structure": "a guess, made by putting other elements into another crystal's structure, and relaxing or resizing it with learned potentials"}, "ground_state": {"method": "r²SCAN", "program": "dft", "energy_above_hull_meV_per_atom": 2, "band_gap_eV": 0.0, "magnetic_order": "ferromagnetic"}, "notes_on_the_results": {"notes": ["Neither spin has a gap at the Fermi level in HSE06.", "HSE06's state is the lower of two that were found with the d or f orbitals filled differently, by 2 meV per atom."]}, "run_times": {"this_property": ["HSE06 single point with band energies (10 atoms, 6×6×6 k-mesh, bands at 5 k-points, spin-polarised): 11 min on 16 vCPUs (Intel Xeon).", "HSE06 single point with band energies (10 atoms, 6×6×6 k-mesh, bands at 5 k-points, spin-polarised): 63 min on 32 vCPUs (Intel Xeon).", "PBEsol+U single point, 2 runs (10 atoms, 3×3×3 k-mesh, spin-polarised): 15 to 24 s each on 4 vCPUs (Intel Xeon).", "PBEsol+U search for the lowest filling of the orbitals (10 atoms, 3×3×3 k-mesh, spin-polarised, light settings): 88 s on 4 vCPUs (Intel Xeon).", "HSE06 single point with band energies, with its SCF unconverged (10 atoms, 6×6×6 k-mesh, bands at 5 k-points, spin-polarised): 5.1 min on 32 vCPUs (Intel Xeon).", "Together these used 40 vCPU-hours."]}}